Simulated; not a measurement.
{"formula": "RuRh", "space_group": "P-6m2", "property": "Bader charges", "method": {"name": "r²SCAN, with Bader's analysis of the density", "program": "our DFT code", "known_error": "In our tests on over 100 crystals, our DFT code's and VASP's mean charges of an element differed by 0.01 e in the median, and by about 0.3 e at most, in perchlorates, where our DFT code's match a calculation with all the electrons."}, "notes": ["A Bader charge is not an oxidation state: in a salt it's usually smaller, and in an alloy it also counts how the atoms share the space.", "Our own script averages the atoms' charges, and gives any maximum of the density on a bond between two like atoms of a non-metal or metalloid to those atoms.", "Electrons between the atoms, as in an electride, count as an atom's unless the density has a maximum there."], "structure": {"cell": {"a": 2.702, "c": 4.3}, "sites": [["Ru", "1a", 0, 0, 0], ["Rh", "1d", "1/3", "2/3", 0.5]], "relaxed_in": "r²SCAN", "starting_structure": "a calculated one from the Materials Project"}, "values": {"mean_charges_e": {"Ru": 0.1, "Rh": -0.1}, "mean_basin_volumes_Å3": {"Ru": 13.6, "Rh": 13.7}}, "ground_state": {"method": "r²SCAN", "program": "our DFT code", "energy_above_hull_meV_per_atom": 40, "magnetic_order": "none"}, "notes_on_the_results": {"notes": ["The remaining notes are on the crystal's structure and ground state.", "The crystal lies 40 meV per atom above another structure of this formula, one from Alexandria in space group P-3m1."]}, "run_times": {"this_property": ["Our DFT code, r²SCAN single point with Bader charges (2 atoms, 9,216 k-points): 13 s on 4 vCPUs (AMD EPYC)."]}}